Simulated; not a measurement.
{"formula": "Nb12WO33", "space_group": "C2", "property": "Seebeck coefficient against doping and temperature", "of": {"carriers": "holes"}, "method": {"name": "Boltzmann equation at a constant relaxation time, on HSE06's bands with spin–orbit coupling, as our own script fitted them to its levels and r²SCAN's", "program": "The DFT code and BoltzTraP2 26.3.1", "known_error": "In our only tests with gaps over 1 eV in r²SCAN, on three oxides and TiCoSb, whose gaps reach 2.2 eV, it fell short of all 14 measured coefficients, typically by a third. Our checks add no k-points between the lines that a note describes, so a value can occasionally be off by several times what they show, above all where many bands cross near an edge, as in a supercell."}, "notes": ["Each mass is that of one parabolic band with as many holes and the same conductivity or Seebeck coefficient.", "The values without an axis are for grains of all orientations side by side. In so low a symmetry the axes are the conductivity's principal ones, which are found anew at each doping and temperature.", "While one sign of carrier conducts, the coefficient depends on how the relaxation time changes with energy, and not on its length. The second set of values has scattering in proportion to the density of states, which in doped crystals missed measurements by more, nearly always falling short, and sometimes had the wrong sign.", "Doping only moves the Fermi level in the static crystal's bands, which is crude at 10²¹ per cm³. Phonon drag and polarons are left out, and whether the crystal can be so doped or so heated isn't calculated.", "The remaining notes are on the crystal's structure and ground state.", "The gap in r²SCAN is typically 20 to 30% too narrow, by our tests."], "caution": "Some of these results are doubtful; see the notes after them.", "structure": {"cell": {"a": 22.432, "b": 3.822, "c": 17.837, "beta": 123.4}, "sites": [["Nb", "4c", 0.035, 0.0085, 0.2867], ["Nb", "4c", 0.0828, -0.0323, 0.619], ["Nb", "4c", 0.1311, 0.5122, 0.2324], ["Nb", "4c", 0.1333, 0.9962, 0.9543], ["Nb", "4c", 0.2011, 0.0061, 0.5262], ["Nb", "4c", 0.248, 0.5003, 0.1375], ["W", "2a", 0, 0.2537, 0], ["O", "2b", 0, -0.0071, 0.5], ["O", "4c", 0.0241, 0.0035, 0.6735], ["O", "4c", 0.0338, 0.5079, 0.0986], ["O", "4c", 0.0496, 0.0037, 0.8442], ["O", "4c", 0.0496, 0.5077, 0.2708], ["O", "4c", 0.072, 1.0018, 0.0137], ["O", "4c", 0.0903, 0.494, 0.6313], ["O", "4c", 0.1055, 0.0087, 0.2316], ["O", "4c", 0.1223, 0.007, 0.4038], ["O", "4c", 0.1479, 0.0019, 0.5749], ["O", "4c", 0.1494, 0.5006, 0.9908], ["O", "4c", 0.1748, -0.0022, 0.7504], ["O", "4c", 0.1793, 0.5054, 0.1763], ["O", "4c", 0.1969, 0.0029, 0.9189], ["O", "4c", 0.2067, 0.5074, 0.349], ["O", "4c", 0.2218, 0.5063, 0.5195], ["O", "4c", 0.2243, 1.0013, 0.1029]], "relaxed_in": "r²SCAN", "starting_structure": "a calculated one from the Materials Project"}, "values": {"net_doping_per_cm3": [1e+18, 1e+19, 1e+20, 1e+21], "seebeck_coefficient_microvolt_per_K": {"300 K": [695, 496, 299, 111], "600 K": [772, 574, 376, 186], "900 K": [821, 622, 424, 231]}, "seebeck_coefficient_with_scattering_by_density_of_states_microvolt_per_K": {"300 K": [679, 480, 282, 92], "600 K": [756, 558, 360, 172], "900 K": [804, 605, 407, 215]}, "seebeck_coefficient_by_axis_microvolt_per_K": {"best conducting": {"300 K": [698, 500, 302, 117], "600 K": [780, 582, 384, 195], "900 K": [827, 629, 431, 237]}, "second": {"300 K": [674, 475, 277, 76], "600 K": [727, 528, 330, 133], "900 K": [770, 571, 373, 179]}, "third": {"300 K": [731, 532, 334, 133], "600 K": [788, 590, 392, 193], "900 K": [834, 636, 438, null]}}, "conductivity_over_relaxation_time_1e18_per_ohm_m_s": {"300 K": [0.0035, 0.035, 0.35, 3.0], "600 K": [0.0027, 0.027, 0.27, 2.4], "900 K": [0.0023, 0.023, 0.23, 2.2]}, "conductivity_over_relaxation_time_by_axis_1e18_per_ohm_m_s": {"best conducting": {"300 K": [0.0078, 0.078, 0.77, 6.7], "600 K": [0.0062, 0.062, 0.62, 5.7], "900 K": [0.0056, 0.056, 0.56, 5.3]}, "second": {"300 K": [0.0022, 0.022, 0.21, 1.6], "600 K": [0.0013, 0.013, 0.12, 1.0], "900 K": [0.00088, 0.0087, 0.086, 0.74]}, "third": {"300 K": [0.00056, 0.0056, 0.056, 0.59], "600 K": [0.00053, 0.0053, 0.052, 0.5], "900 K": [0.00049, 0.0049, 0.048, null]}}, "fermi_level_below_the_valence_band_top_eV": {"300 K": [-0.16, -0.1, -0.04, 0.04], "600 K": [-0.36, -0.25, -0.12, 0.01], "900 K": [-0.59, -0.41, -0.23, -0.04]}, "conductivity_mass_in_electron_masses": {"300 K": [8.0, 8.0, 8.2, 9.5], "600 K": [11, 11, 11, 12], "900 K": [12, 12, 12, 13]}, "seebeck_mass_in_electron_masses": {"300 K": [4.8, 4.7, 4.7, 4.1], "600 K": [4.3, 4.3, 4.3, 4.2], "900 K": [4.2, 4.2, 4.2, 4.2]}, "highest_power_factor_over_relaxation_time_1e10_W_per_m_K2_s": {"300 K": 4.4, "600 K": 8.4, "900 K": 12}, "doping_at_that_power_factor_per_cm3": {"300 K": 4e+20, "600 K": 1e+21, "900 K": 1e+21}, "seebeck_coefficient_at_that_power_factor_microvolt_per_K": {"300 K": 176, "600 K": 186, "900 K": 231}, "gap_of_these_bands_eV": 3.44}, "ground_state": {"method": "r²SCAN", "program": "dft", "energy_above_hull_meV_per_atom": 0, "magnetic_order": "none"}, "notes_on_the_results": {"notes": ["The holes are so heavy that they may hop rather than move in bands, which the calculation assumes.", "The bands are r²SCAN's, corrected by a fit to HSE06's own levels at 36 k-points. Near the edges the fit misses a point that is left out of it by about 6 meV, on average.", "The bands have a gap of 3.44 eV, against a gap of 2.50 eV in r²SCAN with spin–orbit coupling.", "The sums count the calculated bands' states within 1.2 eV of the band edges, with BoltzTraP2's limit on the Fermi function's argument (fd._FD_XMAX) set to 60. For the second set, our script finds the mean squared velocity at each energy in bins of 0.005 meV, on up to eight randomly shifted k-meshes.", "BoltzTraP2 interpolated the bands from 521 k-points that symmetry leaves distinct, and misses further points near the edges by about 1 meV. The crystal's lattice planes lie up to 14.9 Å apart, so each k-point near a band edge was put on a line of 16 across the zone, at right angles to those planes. As a check, the sums were repeated with lines of half as many, and with a Fourier series that is smoother from one line to the next, each time with other random shifts. That changes the given tables of Seebeck coefficients and conductivities by 5% or less, with a coefficient's size taken as at least 86 μV/K and at most 500. Any that it changes by over 5%, or doesn't give, is null, as is an axis's coefficient wherever its conductivity is. So is any mass or power factor that rests on one, or itself changes by over 10%, or whose best doping isn't settled.", "The highest power factor is sought among the dopings of 10¹⁷ to 10²¹ per cm³ that give the coefficient the carriers' own sign, and leave the Fermi level within 0.5 eV of the gap. At 600 and 900 K it is still rising at one of those limits."]}, "run_times": {"this_property": ["r²SCAN+SOC single point with band energies, 7 runs (46 atoms, 24 k-points): from 56 s (bands at 4 k-points) to 3.0 min (bands at 43 k-points) on 16 vCPUs (AMD EPYC), summing to 12 min.", "Gaussian-process model of a hybrid's correction to the bands, 3 runs: 1 to 2 s each on 4 vCPUs (AMD EPYC), summing to 5 s.", "HSE06+SOC single point with band energies, 5 runs (46 atoms, 12 k-points, bands at 6 k-points, light settings): 23 to 29 min each on 8 vCPUs (AMD EPYC), summing to 2.2 h.", "r²SCAN+SOC single point with band energies, 11 runs (46 atoms, 24 k-points): from 3.5 min (bands at 40 k-points) to 13 min (bands at 39 k-points) on 16 vCPUs (Intel Xeon), summing to 82 min.", "BoltzTraP2, band interpolation and Boltzmann transport, 3 runs (46 atoms, 64 bands): from 47 s to 77 s (both of those: 521 irreducible k-points) on 4 vCPUs, summing to 3.0 min.", "Together these used 43 vCPU-hours."]}}